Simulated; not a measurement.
{"formula": "Ag5Zn2Al", "space_group": "Pbam", "property": "Bader charges", "method": {"name": "r²SCAN, with Bader's analysis of the density", "program": "our DFT code", "known_error": "In our tests on over 100 crystals, our DFT code's and VASP's mean charges of an element differed by 0.01 e in the median, and by about 0.3 e at most, in perchlorates, where our DFT code's match a calculation with all the electrons."}, "notes": ["Sites are numbered by element in the order of the structure's list, and are given only where an element's atoms differ by 0.05 e or more.", "A Bader charge is not an oxidation state: in a salt it's usually smaller, and in an alloy it also counts how the atoms share the space.", "Our own script averages the atoms' charges, and gives any maximum of the density on a bond between two like atoms of a non-metal or metalloid to those atoms.", "Electrons between the atoms, as in an electride, count as an atom's unless the density has a maximum there."], "values": {"mean_charges_e": {"Ag": -0.35, "Zn": 0.29, "Al": 1.18}, "charges_of_unlike_sites_e": {"Ag1": -0.36, "Ag2": -0.27, "Ag3": -0.43}, "mean_basin_volumes_Å3": {"Ag": 18.3, "Zn": 13.6, "Al": 10.6}}, "structure": {"cell": {"a": 5.572, "b": 11.077, "c": 4.178}, "sites": [["Ag", "2a", 0, 0, 0], ["Ag", "4g", 0.0593, 0.2585, 0], ["Ag", "4h", 0.2085, 0.6169, 0.5], ["Zn", "4h", 0.2053, 0.8705, 0.5], ["Al", "2c", 0, 0.5, 0]], "relaxed_in": "r²SCAN", "starting_structure": "a calculated one from the Alexandria database"}, "ground_state": {"method": "r²SCAN", "program": "our DFT code", "energy_above_hull_meV_per_atom": 28, "magnetic_order": "none"}, "run_times": {"this_property": ["Our DFT code, r²SCAN single point with Bader charges (16 atoms, 378 k-points): 22 s on 16 vCPUs (AMD EPYC)."]}}